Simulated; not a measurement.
{"formula": "LaSbO3", "space_group": "P2_1/m", "property": "one free layer's structure and bands, and the energy to peel it off the crystal", "method": {"name": "r²SCAN+rVV10, with HSE06 for the gap that is marked so", "program": "dft", "known_error": "In our tests its exfoliation energies lay within the wide scatter of measurements for three crystals and 35% under the one measurement for a fourth, the gaps of 11 monolayers were on average a fifth narrower than tunnelling spectra give on a substrate (which itself narrows them), and the ionisation energies of three dichalcogenides were within 0.15 eV of the usual values on a substrate, so that with the narrow gaps their affinities came out 0.4 to 0.6 eV too large, while wide-gap BN's ionisation energy was 1.5 eV too small. Those tests were all without HSE06."}, "notes": ["X lies along the layer's a, and Y along its b.", "The layer's other figures leave out spin–orbit coupling.", "The layer was relaxed with about 14 Å of vacuum between its images, keeping its symmetry, and wasn't tested for distortions or unstable vibrations. Its cell is converged to about 0.3% by its stress, with any steps made between relaxations in fixed cells.", "The space group and the ground state are the bulk crystal's, as are the sizes of the errors in the later notes, though their warnings about the method hold for the layer too.", "The remaining notes are on the crystal's structure and ground state.", "The gap in r²SCAN+rVV10 is typically 20 to 30% too narrow, by our tests."], "caution": "Some of these results are doubtful; see the notes after them.", "structure": {"free_layer": {"layer_group_in_its_standard_setting": "pmmn", "cell": {"a": 4.164, "b": 5.456, "gamma": 90.0}, "columns": ["element", "x", "y", "height_Å"], "atoms": [["La", 0.25, 0.75, -0.916], ["La", 0.75, 0.25, 0.916], ["Sb", 0.75, 0.25, -2.502], ["Sb", 0.25, 0.75, 2.502], ["O", 0.25, 0.25, -2.036], ["O", 0.75, 0.5069, -1.098], ["O", 0.75, 0.9931, -1.098], ["O", 0.25, 0.0069, 1.098], ["O", 0.25, 0.4931, 1.098], ["O", 0.75, 0.75, 2.036]], "relaxed_in": "r²SCAN+rVV10"}, "bulk_crystal": {"cell": {"a": 4.205, "b": 5.453, "c": 6.91, "beta": 100.34}, "sites": [["La", "2e", 0.2029, 0.25, 0.3489], ["Sb", "2e", 0.3625, 0.25, 0.8578], ["O", "2e", 0.8439, 0.25, 0.8217], ["O", "4f", 0.2943, 0.5025, 0.6511]], "relaxed_in": "r²SCAN+rVV10", "starting_structure": "a guess, made by putting other elements into another crystal's structure, and relaxing or resizing it with learned potentials"}}, "values": {"exfoliation_energy_meV_per_Å2": 45.3, "exfoliation_energy_meV_per_atom": 104, "exfoliation_energy_without_relaxing_the_layer_meV_per_Å2": 54.9, "layer_band_gap_eV": 2.57, "layer_gap_is_direct": null, "layer_least_direct_gap_eV": 2.66, "layer_least_direct_gap_at": "a point 0.9 of the way from Γ to Y", "layer_band_gap_hse06_eV": 3.38, "layer_band_gap_with_spin_orbit_eV": 2.57, "layer_ionisation_energy_eV": 4.94, "layer_electron_affinity_eV": 2.37, "layer_magnetic_order": "none", "layer_thickness_between_outermost_nuclei_Å": 5.0, "layer_strain_when_freed_percent": {"least": -1.0, "greatest": 0.1}, "layer_spacing_in_the_crystal_Å": 6.8, "shortest_contact_between_layers_Å": 3.44}, "ground_state": {"method": "r²SCAN+rVV10", "program": "dft", "energy_above_hull_meV_per_atom": 73, "magnetic_order": "none"}, "notes_on_the_results": {"notes": ["The layer's gap comes out indirect, with its valence top at a point 0.4 of the way from Γ to X and its conduction bottom at Y, but by under 0.1 eV, too little for the method to settle.", "In HSE06, by the DFT code, at the same positions and without spin–orbit coupling, the layer's gap is 3.38 eV, indirect by 0.11 eV. The crystal's gap in HSE06 is 2.31 eV.", "In the DFT code's r²SCAN+rVV10, the layer's gap is 2.57 eV with spin–orbit coupling and 2.57 eV without.", "The shortest contact between the crystal's layers is Sb–Sb, which may be partly a chemical bond, unlike those in the van der Waals crystals of our tests."]}, "run_times": {"this_property": ["r²SCAN+rVV10 single point, 11 runs (10 atoms): from 8 s (16 k-points, cell with vacuum) to 13 s (120 k-points) on 4 vCPUs (AMD EPYC), summing to 1.9 min.", "r²SCAN+rVV10 relaxation in a fixed cell, 4 runs (10 atoms, 30 k-points, cell with vacuum): from 7 s to 10 s (both of those: 5 steps) on 16 vCPUs (AMD EPYC), summing to 36 s.", "r²SCAN+rVV10 single point with band energies, 4 runs (10 atoms, cell with vacuum): from 9 s (30 k-points, bands at 53 k-points) to 10 s (30 k-points, bands at 32 k-points) on 16 vCPUs (AMD EPYC), summing to 37 s.", "r²SCAN+rVV10 single point with band energies, 4 runs (10 atoms, cell with vacuum): from 9 s (24 k-points, bands at 13 k-points) to 13 s (24 k-points, bands at 29 k-points) on 4 vCPUs (AMD EPYC), summing to 48 s.", "HSE06 single point with band energies, 2 runs (10 atoms): 12 s (72 k-points, bands at 1 k-point) and 22 s (30 k-points, bands at 3 k-points) on 16 vCPUs (AMD EPYC).", "r²SCAN+rVV10+SOC single point with band energies (10 atoms, 16 k-points, bands at 16 k-points, cell with vacuum): 12 s on 16 vCPUs (AMD EPYC).", "Together these used 43 vCPU-minutes."]}}